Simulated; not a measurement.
{"material": "amorphous Zn₆₀Sn₂₃In₁₇ oxide", "nominal_atomic_percent": {"In": 7.34, "O": 56.8, "Sn": 9.94, "Zn": 25.92}, "how_its_cells_were_made": "The learned potential PET-MAD-S 1.6 cooled 6 melts of about 101 atoms (starting temperature 3300 to 4000 K) at 74 to 88 K/ps, with its pressure corrected to DFT's, to 45% of their starting temperature, and then to 300 K in a few ps. VASP, in r²SCAN+rVV10 without spin, then relaxed each glass's atoms and volume at 0 K. Springs kept the hot anions from pairing. So fast a quench leaves more disorder than a real glass has, and the composition may really crystallise or unmix.", "cell": "Number 1 of 6. One cell's values scatter about the glass's.", "atoms_in_the_cell": {"In": 8, "O": 58, "Sn": 10, "Zn": 26}, "structure": {"method": "A learned potential's quench, last relaxed in r²SCAN+rVV10 by our DFT code.", "cubic_cell_side_angstrom": 10.79, "positions_angstrom": {"In": [[0.87, 9.54, 7.69], [2.65, 5.33, 1.33], [5.87, 8.46, 8.17], [4.84, 0.65, 4.27], [7.82, 0.11, 2.26], [10.47, 2.05, 1.97], [3.03, 6.56, 8.78], [8.76, 9.72, 10.45]], "O": [[1.4, 7.95, 8.98], [4.19, 4.76, 8.89], [7.68, 1.99, 8.3], [7.81, 9.13, 8.7], [4.21, 2.82, 3.41], [3.42, 3.53, 0.68], [2.86, 1.65, 5.61], [7.14, 7.63, 6.45], [4.81, 6.15, 1.93], [4.05, 0.9, 0.44], [8.1, 6.01, 1.18], [5.15, 10.31, 7.21], [7.63, 4.38, 9.21], [1.89, 2.64, 8.47], [3.69, 4.31, 5.63], [1.22, 1.78, 3.38], [1.64, 9.81, 0.69], [9.93, 8.15, 0.82], [3.58, 7.33, 4.48], [1.83, 4.9, 3.24], [2.2, 10.71, 8.91], [6.87, 7.13, 3.52], [2.37, 9.81, 6.23], [8.46, 9.36, 3.6], [9.85, 6.88, 3.51], [5.9, 0.9, 2.46], [7.34, 9.05, 1.11], [0.6, 5.26, 0.27], [5.99, 1.94, 5.35], [9.31, 3.13, 0.39], [6.86, 4.5, 3.89], [3.02, 6.91, 0.03], [9.21, 5.43, 6.02], [4.71, 9.08, 9.84], [10.18, 10.49, 9.05], [6.39, 3.45, 0.91], [0.81, 6.64, 5.56], [6.25, 6.81, 9.58], [5.43, 9.37, 4.57], [0.48, 9.65, 3.8], [6.58, 4.64, 6.69], [9.87, 4.04, 3.01], [9.63, 6.54, 8.86], [0.95, 2.11, 0.24], [0.86, 3.74, 5.46], [10.24, 3.75, 8.12], [4.61, 2.08, 7.9], [4.19, 7.45, 7.31], [8.87, 1.52, 3.35], [7.25, 0.71, 0.02], [4.62, 8.94, 1.66], [1.99, 5.32, 7.49], [8.83, 2.71, 5.79], [0.14, 0.7, 6.17], [10.0, 8.82, 6.63], [3.15, 10.57, 3.56], [7.76, 0.01, 6.17], [9.78, 0.12, 1.2]], "Sn": [[3.3, 3.64, 7.53], [2.41, 3.21, 4.26], [8.44, 7.74, 2.31], [6.29, 1.15, 7.13], [1.59, 0.22, 4.74], [4.99, 7.8, 3.22], [10.71, 5.24, 4.41], [8.39, 3.89, 7.29], [4.81, 2.4, 1.55], [7.61, 2.63, 10.3]], "Zn": [[0.21, 9.46, 1.94], [0.2, 7.08, 10.28], [8.25, 3.24, 3.99], [3.95, 8.74, 5.85], [2.72, 6.15, 5.69], [2.76, 2.09, 10.21], [8.75, 7.61, 7.53], [0.72, 0.35, 10.3], [2.78, 9.13, 10.03], [3.16, 10.3, 1.71], [9.24, 0.9, 5.17], [7.34, 6.03, 5.26], [5.49, 3.8, 5.05], [8.94, 10.36, 7.57], [7.3, 9.1, 5.16], [5.94, 5.26, 8.42], [0.24, 3.57, 9.91], [9.74, 4.94, 1.29], [0.07, 5.69, 7.4], [3.38, 0.49, 7.51], [5.6, 10.27, 0.31], [4.97, 7.39, 0.25], [0.41, 2.48, 6.94], [8.05, 6.2, 10.0], [6.5, 5.16, 2.09], [10.57, 8.22, 4.85]]}}, "density": {"method": "The volume that VASP's r²SCAN+rVV10 gave after the learned potential's quench.", "known_error": "It was 4% from the measured density (root mean square) in 45 oxide glasses and dense films.", "g_per_cm3": 6.26}, "thermal_conductivity": {"method": "Calculated by the harmonic theory of Allen and Feldman, in r²SCAN+rVV10 without spin, by our plane-wave PAW DFT code. That relaxed the cell's atoms again at its volume, to 0.003 eV/Å, and found its force constants by perturbation theory, at 500 eV and Γ. They were interpolated to 4×4×4 wavevectors, with the long-ranged forces of the Born charges. A mode's diffusivity sums its couplings to the others by the heat flux, and we gave that sum's delta function a Gaussian's standard deviation of 0.94 meV, which is four spacings of the lower half of the modes. The modes have Bose–Einstein statistics, and the structure is frozen at every temperature. Anharmonicity, the long free paths of sound waves, any electrons' heat and a film's interfaces are left out.", "known_error": "It usually reads low, and it failed its check on films. For about 55 bulk oxide glasses at room temperature, it gave a median 0.8 of the measured value, and 0.65 to 1.1 for eight in ten. About a quarter of those were measured as diffusivities, which we multiplied by our own heat capacities. For 19 oxide and nitride films the median was 0.8 too, but that range was 0.5 to 1.6, and it predicted the changes between one laboratory's films no better than assuming none. In–Zn and In–Ga–Zn oxides read 0.45 to 0.75, and no oxide of Hf or Zr could be checked. Other temperatures are nearly unchecked, and the cold values can be much lower still, as Si₃N₄'s was at 100 K.", "at_300_k_w_per_m_k": 0.826, "along_x_y_and_z_at_300_k_w_per_m_k": [0.825, 0.815, 0.837], "by_temperature_w_per_m_k": {"100 K": 0.475, "150 K": 0.618, "200 K": 0.714, "250 K": 0.78, "300 K": 0.826, "400 K": 0.88, "500 K": 0.909, "600 K": 0.926}}, "dielectric_response": {"method": "Perturbation theory in r²SCAN+rVV10 by our DFT code, on a shifted 2×2×2 mesh, with the ions' part from the harmonic modes at Γ. One soft mode can dominate that part in a cell.", "known_error": "These weren't themselves checked against measurements. In 356 oxide cells both constants were a median 2% above those of a method in VASP, whose static constant erred by about 25% against measured oxides. That one was 1.6 to 1.8 times too high for five of nine films with much La or Zr, and only 0.4 to 0.6 of the four highest measured constants, those of Nb₂O₅, SrTa₂O₆, LaLuO₃ and a bismuth borate.", "electronic_dielectric_constant": 4.34, "static_dielectric_constant": 15.2, "mean_born_charges_e": {"In": 3.24, "O": -2.1, "Sn": 3.9, "Zn": 2.18}}, "run_times": ["r²SCAN+rVV10 relaxation, perturbation theory with a field and Allen–Feldman sums in our DFT code (102 atoms): 677 s on 16 vCPUs (AMD EPYC)."]}